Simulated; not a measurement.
{"formula": "LaCo4Ga", "space_group": "P6/mmm", "property": "orbital make-up of the electronic states", "method": {"name": "r²SCAN, with Löwdin's projections of the states", "program": "our DFT code", "known_error": "In our tests on 61 crystals, our DFT code and VASP agreed within 0.05 eV on a centre and 1 point on a share nine times in ten, but another choice of orbitals often changes a share by 10 to 60% of itself, and typically moves a centre by 0.1 eV, or by 0.3 for an early metal's d and 0.7 for a metal's p."}, "notes": ["Our DFT code projects the states on free atoms' orbitals, made orthogonal by Löwdin's method, and our own script averages over energy, so counts and shares are approximate.", "A shell's centre is the mean energy of the middle 80% of its filled states, over all its element's atoms, and its marks are the means around their 10% and 90% points. Its count includes its share of the bonds, so a formally empty shell has one too.", "Energies are from the Fermi level, and states are counted down to −12 eV, or −17 for La 5d, Ga 4s and Ga 4p. A shell may have gaps between its marks, so its centre is a mean and needn't be a level. Weight in a distant band can pull a mark far out, and the centre too.", "Densities of states are of both spins, and are converged to about 5%, except beside narrow peaks and in dips. Those at the Fermi level are averaged over about 0.1 eV, so beside a steep edge they take in its tail.", "The rest of the states lies in shells that aren't named, such as most elements' outer s, or in no orbital, as between the atoms. Most metals' empty p shells aren't projected on, so their neighbours' counts and shares take in part of that weight.", "The d shell of La is wide enough to take in part of the neighbours' states, so its weight in the filled states and at the Fermi level can be too high.", "The f shell of La is empty in the free atom, so its count is mixed in from other states, and its weight in the filled states and at the Fermi level depends much on the projection.", "The remaining notes are on the crystal's structure and ground state.", "r²SCAN puts the magnetic metals Cr, Fe and Co too low in energy beside many of their compounds, so one that has been made can seem unstable, most of all where that element is among its competing phases.", "r²SCAN can give a metal moments that are too large, or that the real one lacks, and can choose the wrong order."], "caution": "The crystal's structure or ground state is in some doubt; see the notes after the results.", "structure": {"cell": {"a": 8.954, "c": 3.956}, "sites": [["La", "1a", 0, 0, 0], ["La", "2c", "1/3", "2/3", 0], ["Co", "6j", 0.3122, 0, 0], ["Co", "6m", 0.165, 0.33, 0.5], ["Ga", "3g", 0.5, 0, 0.5]], "relaxed_in": "r²SCAN", "starting_structure": "a guess, made by putting other elements into another crystal's structure, and relaxing or resizing it with learned potentials"}, "values": {"filled_shells": {"La 5d": {"electrons_per_atom": 2.5, "centre_eV": -2.74, "lower_mark_eV": -6.1, "upper_mark_eV": -0.5}, "La 4f": {"electrons_per_atom": 0.2, "centre_eV": -1.89, "lower_mark_eV": -4.1, "upper_mark_eV": -0.3}, "Co 3d": {"electrons_per_atom": 7.7, "centre_eV": -2.58, "lower_mark_eV": -4.3, "upper_mark_eV": -0.9}, "Ga 4s": {"electrons_per_atom": 1.3, "centre_eV": -7.07, "lower_mark_eV": -8.5, "upper_mark_eV": -3.0}, "Ga 4p": {"electrons_per_atom": 2.6, "centre_eV": -3.13, "lower_mark_eV": -6.9, "upper_mark_eV": -0.8}}, "states_at_the_fermi_level_per_eV_per_atom": 0.71, "mean_states_per_eV_per_atom_in_ranges_from_the_fermi_level": {"−1.5 to 0 eV": 0.9, "−0.3 to 0 eV": 0.73, "0 to 0.3 eV": 0.87, "0 to 1.5 eV": 0.99}, "shares_at_the_fermi_level_percent": {"Co 3d": 67, "La 5d": 12, "Ga 4p": 9, "La 4f": 2, "Ga 4s": 1, "the rest": 10}, "states_at_the_fermi_level_per_eV_per_atom_of_its_element": {"La 5d": 0.52, "La 4f": 0.073, "Co 3d": 0.71, "Ga 4s": 0.037, "Ga 4p": 0.4}}, "ground_state": {"method": "r²SCAN", "program": "our DFT code", "energy_above_hull_meV_per_atom": 96, "magnetic_order": "antiferromagnetic"}, "notes_on_the_results": {"notes": ["Within 1.5 eV of the Fermi level the density of states, per eV and atom and averaged over about 0.1 eV, is highest (1.40) at +1.00 eV. It stays above half of that from −0.08 to +1.33 eV. Within 1.5 eV of the Fermi level it is lowest (0.60) at the upper end of that range.", "The remaining notes are on the crystal's structure and ground state.", "Learned potentials relaxed some other structures of this formula and put them higher, and DFT didn't calculate them, so one may still be lower.", "In its magnetic order, a distortion strains the crystal by up to 0.2%, which is averaged out in the structure that is given."]}, "run_times": {"this_property": ["Our DFT code, r²SCAN single point with density of states (36 atoms, 108 k-points, 680-point k-mesh for the density of states, spin-polarised): 9.0 min on 16 vCPUs (Intel Xeon)."]}}